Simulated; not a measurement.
{"formula": "TlPbCeBr6", "space_group": "P-31c", "property": "band gap", "method": {"name": "HSE06, without phonons or spin–orbit coupling", "program": "dft", "known_error": "We have no test on such magnets, and in our tests on 44 magnetic insulators of 3d metals HSE06 missed the measured gap by 0.7 eV on average."}, "notes": ["Spin–orbit coupling, which is left out, may narrow this gap.", "In our tests on 186 insulators with lead, it took 0.3 eV off the gap in the median, and up to 1.4.", "The remaining notes are on the crystal's structure and ground state.", "r²SCAN+U can choose the wrong magnetic order, or give one to a crystal that really has none."], "caution": "The crystal's structure or ground state is in some doubt; see the notes after the results.", "values": {"band_gap_eV": 4.37, "gap_type": "direct", "valence_top_at": "Γ", "conduction_bottom_at": "Γ", "least_direct_gap_eV": 4.37, "band_gap_with_spin_orbit_eV": null, "sizes_of_the_largest_moments_within_atomic_spheres_μB": {"Ce": 0.99}}, "structure": {"cell": {"a": 7.73, "c": 13.923}, "sites": [["Tl", "2b", 0, 0, 0], ["Pb", "2c", "1/3", "2/3", 0.25], ["Ce", "2d", "2/3", "1/3", 0.25], ["Br", "12i", 0.0105, 0.3682, 0.63]], "relaxed_in": "r²SCAN+U (U = 1 eV on Ce)", "starting_structure": "a calculated one from the Alexandria database"}, "ground_state": {"method": "r²SCAN+U", "program": "dft", "energy_above_hull_meV_per_atom": 28, "band_gap_eV": 2.14, "band_gap_with_spin_orbit_eV": 2.05, "magnetic_order": "ferromagnetic", "kind_of_order_is_decided_in_this_method": false}, "notes_on_the_results": {"notes": ["Both edges belong to the majority spin.", "The conduction bands are as low at M, to within 0.01 eV.", "HSE06 with spin–orbit coupling isn't set up here for magnets. The change that the coupling makes in r²SCAN+U would leave a gap of 4.28 eV, but what it does to this partly filled shell there needn't hold in HSE06.", "The remaining notes are on the crystal's structure and ground state.", "The magnetic order is undecided, since the lowest states are too close to rank with confidence. The spins lie 7.7 Å or more apart and hardly couple, so they would be paramagnetic at all but the lowest temperatures."]}, "run_times": {"this_property": ["HSE06 single point with band energies (18 atoms, 12 k-points, bands at 2 k-points, spin-polarised): 6.1 min on 16 vCPUs (Intel Xeon)."]}}